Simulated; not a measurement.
{"formula": "CaInGa", "space_group": "C2/m", "property": "electric field gradients and quadrupole couplings", "method": {"name": "r²SCAN", "program": "dft", "known_error": "In our tests on 74 crystals, 83 quadrupole couplings of various elements lay typically 10% from the measured ones, and within 25% four times in five, though small ones can be far off."}, "notes": ["The gradients are for atoms at rest. Vzz is the tensor's principal value of largest size. A coupling is the size of eQVzz/h, for the isotope's tabulated quadrupole moment Q (Stone, IAEA, INDC(NDS)-0833, 2021).", "Spin–orbit coupling is left out, which can move the gradients at and beside In. In our tests it moved some heavy elements' by next to nothing, and Bi's in Bi₂Se₃ by over half."], "caution": "Some of these results are doubtful; see the notes after them.", "values": {"sites": {"Ca": {"Vzz_1e21_V_per_m2": 0.59, "asymmetry": 0.08, "isotope": "43Ca", "quadrupole_coupling_size_MHz": 0.579, "highest_NQR_line_MHz": 0.124}, "In": {"Vzz_1e21_V_per_m2": 6.03, "asymmetry": 0.67, "isotope": "115In", "quadrupole_coupling_size_MHz": 113, "highest_NQR_line_MHz": 18.1}, "Ga": {"Vzz_1e21_V_per_m2": 2.12, "asymmetry": 0.24, "Vzz_axis": "at 26° to its shortest bond (to Ga)", "isotope": "69Ga", "quadrupole_coupling_size_MHz": 8.75, "highest_NQR_line_MHz": 4.42}}}, "structure": {"cell": {"a": 11.025, "b": 4.58, "c": 7.524, "beta": 130.44}, "sites": [["Ca", "4i", 0.0578, 0, 0.3134], ["In", "4i", 0.3307, 0, 0.9072], ["Ga", "4i", 0.3511, 0, 0.3116]], "relaxed_in": "r²SCAN", "starting_structure": "a calculated one from the Alexandria database"}, "ground_state": {"method": "r²SCAN", "program": "dft", "energy_above_hull_meV_per_atom": 58, "magnetic_order": "none"}, "notes_on_the_results": {"notes": ["By Löwdin's projections, Ga's p orbital along the axis of Vzz holds 0.74 electrons, and the two across it 0.84 each on average. These counts move charge from anions to cations, so they compare only between sites with like neighbours, and to about 0.03 electron. In our tests an imbalance of under 0.2 electron followed the gradient poorly.", "At Ca and In, a coarser mesh of k-points may change the gradient by up to a quarter, or by 0.04 × 10²¹ V/m² where it is small."]}, "run_times": {"this_property": ["r²SCAN single point with electric field gradients, 2 runs (6 atoms): 17 s (1,350 k-points) and 32 s (2,688 k-points) on 16 vCPUs (Intel Xeon).", "r²SCAN single point (6 atoms, 648 k-points): 49 s on 4 vCPUs (Intel Xeon).", "Together these used 16 vCPU-minutes."]}}